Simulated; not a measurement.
{"formula": "Na2PbUCl8", "space_group": "P2/m", "property": "electric field gradients and quadrupole couplings", "method": {"name": "r²SCAN+U (U = 1 eV on uranium)", "program": "dft", "known_error": "In our tests on 74 crystals, none a known magnet or with a U, 83 quadrupole couplings lay typically 10% from the measured ones, but small ones can be far off, and in four salts with nearly degenerate d orbitals Fe's Mössbauer splittings were mostly 1.6 to 3 times too large."}, "notes": ["The gradients are for atoms at rest. Vzz is the tensor's principal value of largest size. A coupling is the size of eQVzz/h, for the isotope's tabulated quadrupole moment Q (Stone, IAEA, INDC(NDS)-0833, 2021). A site's number counts its element's sites in the structure's order.", "Spin–orbit coupling is left out, which can move the gradients at and beside Pb and U. In our tests it moved some heavy elements' by next to nothing, and Bi's in Bi₂Se₃ by over half.", "We haven't compared a gradient at Pb with measurement, so the known error doesn't cover it.", "The gradients are those of the magnetic state, whose order, uneven filling of the orbitals or slight distortion can give a site a gradient or an asymmetry that the structure's symmetry forbids. Where it makes a site's atoms differ, the largest is given. An NQR line leaves out the hyperfine field of that order, which would split it.", "The remaining notes are on the crystal's structure and ground state.", "The ground state's moments on uranium are the spins alone, without the orbital moments that spin–orbit coupling brings. The real moments on uranium, and their order, may be quite different, or they may vanish.", "In our tests on UO₂, CeO₂ and CeF₃, the gap in r²SCAN+U was about 1 to 3 eV too narrow (against the measured gaps in Chen and Kaltsoyannis, J. Phys. Chem. C 126, 11426, 2022; Lukens et al., Chemical Science, 2023; and Itoh et al., Journal of Luminescence, 2009).", "r²SCAN+U can choose the wrong magnetic order, or give one to a crystal that really has none."], "caution": "Some of these results are doubtful; see the notes after them.", "structure": {"cell": {"a": 6.359, "b": 8.573, "c": 6.58, "beta": 92.25}, "sites": [["Na", "2i", 0, 0.2416, 0], ["Pb", "1g", 0.5, 0, 0.5], ["U", "1h", 0.5, 0.5, 0.5], ["Cl", "2m", 0.2227, 0, 0.1646], ["Cl", "2n", 0.2349, 0.5, 0.1795], ["Cl", "4o", 0.2766, 0.2759, 0.6623]], "relaxed_in": "r²SCAN+U (U = 1 eV on uranium)", "starting_structure": "a calculated one from the Alexandria database"}, "values": {"sites": {"Na": {"Vzz_1e21_V_per_m2": 0.69, "asymmetry": 0.43, "isotope": "23Na", "quadrupole_coupling_size_MHz": 1.74, "highest_NQR_line_MHz": 0.897}, "Pb": {"Vzz_1e21_V_per_m2": -36.9, "asymmetry": 0.28}, "U": {"Vzz_1e21_V_per_m2": null}, "Cl1": {"Vzz_1e21_V_per_m2": 4.85, "asymmetry": 0.6, "Vzz_axis": "towards a neighbouring Pb", "isotope": "35Cl", "quadrupole_coupling_size_MHz": 9.59, "highest_NQR_line_MHz": 5.07}, "Cl2": {"Vzz_1e21_V_per_m2": 5.2, "asymmetry": 0.48, "Vzz_axis": "towards a neighbouring U", "isotope": "35Cl", "quadrupole_coupling_size_MHz": 10.3, "highest_NQR_line_MHz": 5.33}, "Cl3": {"Vzz_1e21_V_per_m2": -5.54, "asymmetry": 0.34, "Vzz_axis": "at 88° to its shortest bond (to U)", "isotope": "35Cl", "quadrupole_coupling_size_MHz": 10.9, "highest_NQR_line_MHz": 5.57}}}, "ground_state": {"method": "r²SCAN+U", "program": "dft", "energy_above_hull_meV_per_atom": 39, "magnetic_order": "ferromagnetic", "kind_of_order_is_decided_in_this_method": false}, "notes_on_the_results": {"notes": ["In 10²¹ V/m², Vzz comes out as −14.3 (asymmetry 1.00) at U. That isn't given as a value, since the f shell may be partly filled, and this calculation can't be relied on for which of its orbitals are filled.", "By Löwdin's projections, Cl1's p orbital along the axis of Vzz holds 1.79 electrons, and the two across it 1.93 each on average; Cl2's p orbital along the axis of Vzz holds 1.75 electrons, and the two across it 1.87 each on average; Cl3's p orbital along the axis of Vzz holds 1.86 electrons, and the two across it 1.76 each on average. These counts move charge from anions to cations, so they compare only between sites with like neighbours, and to about 0.03 electron. In our tests an imbalance of under 0.2 electron followed the gradient poorly.", "Where the asymmetry is near 1, Vzz's sign and axis say little.", "The remaining notes are on the crystal's structure and ground state.", "The magnetic order is undecided, since the lowest states are too close to rank with confidence.", "The electrons with a U may settle in several states, and this is the lowest that a search found in this cell."]}, "run_times": {"this_property": ["r²SCAN+U single point with electric field gradients (12 atoms, 108 k-points, spin-polarised): 34 s on 16 vCPUs (Intel Xeon).", "r²SCAN+U single point (12 atoms, 108 k-points, spin-polarised): 53 s on 16 vCPUs (Intel Xeon).", "Together these used 23 vCPU-minutes."]}}